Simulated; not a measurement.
{"material": "amorphous Ge₂₈Sn₁₁Te₆₁", "family": "selector and phase-change alloys", "design": {"base": "Te", "second": "Sn", "second_percent": 11, "third": "Ge", "third_percent": 28, "fourth": null, "fourth_percent": 0}, "nominal_atomic_percent": {"Ge": 28.0, "Sn": 11.0, "Te": 61.0}, "method": "One cell of this glass, which learned potentials quenched from the melt and DFT then relaxed. One cell's values scatter about the glass's. The melts were cooled under a load, which was chosen to bring six trial glasses near their measured densities. So fast a quench leaves more disorder than a real glass has, and the composition may really crystallise or unmix. VASP then calculated the cells in r²SCAN+rVV10 at one k-point, without spin. A cell counts as relaxed if no force is over 0.15 eV/Å. A learned potential proposes how the ions follow a strain or a field, and directions in which it slides are pinned. That can leave one cell's modulus a fifth too high. The moduli are Voigt's averages, an upper bound. Neighbours are counted within 0.4 Å of the sum of their covalent radii but not across four-membered rings, and their means are over the atoms. The mean bond length averages each kind of bond's median. The formation energy is from the elements' crystals and molecules, whose runs had their own cutoff and k-meshes, with no correction. The electrons' responses are plain r²SCAN's. The spectrum is of independent electrons on a finer mesh, with the empty bands raised by HSE06's shift. Tauc's line is fitted where α is 100,000 to 400,000 per cm. The index is at 1550 nm, from that spectrum alone. The index leaves out the defects' absorption, below the Tauc gap or under 0.25 eV in r²SCAN. A nearly gapless cell's index can be a fifth from the others'.", "check_against_measurements": {"summary": "Against measurements on chalcogenide films and glasses, this method's mean error, and its root-mean-square error in a change, were: density 3% low and 4% (32 cases, and 1 with no value); Young's modulus 14% low and 20% (32 cases); index 7% high and 11% (18 cases); dielectric constant κ 4% high and 24% (8 cases, and 2 with no value); Tauc gap 22% low and 29% (27 cases). Over amorphous materials of all sorts, they were 1% high and 2% for 50 bond lengths, and 1% high and 13% for 53 coordination numbers. Between like materials the Tauc gap did no better than predicting no change. There were too few cases to judge dielectric constant κ. No formation energy or thermal conductivity was compared.", "properties": {"density": {"bar": "met", "least_change_taken_as_resolved": "10%"}, "Young's modulus": {"bar": "missed, with an error in a change of 20%, against a bar of 13% and 44% for predicting no change", "least_change_taken_as_resolved": "22%"}, "refractive index": {"bar": "missed, with an error in a change of 11%, against a bar of 3.5% and 22% for predicting no change", "least_change_taken_as_resolved": "13%"}, "mean bond length": {"bar": "missed, with an error in a change of 2.7% among films, against a bar of 2% and 22% for predicting no change", "least_change_taken_as_resolved": "4%"}, "mean coordination number": {"bar": "missed, with an error in a change of 13% (15% among films), against a bar of 10% and 69% for predicting no change", "least_change_taken_as_resolved": "17%"}}, "failed": {"Tauc gap, between like materials": "an error in a change of 29%, against a bar of 9% and 24% for predicting no change"}}, "doubts": ["Its gap in r²SCAN is under 0.25 eV on the spectrum's finer mesh, and defect levels often inflate such a cell's ε∞, which here is 17.4."], "atoms_in_the_cell": {"Ge": 28, "Sn": 11, "Te": 61}, "density_g_per_cm3": 5.571, "youngs_modulus_gpa": 23.127, "mean_coordination": 2.78, "mean_bond_length_angstrom": 2.766, "formation_energy_ev_per_atom": 0.016, "refractive_index": 4.692, "tauc_gap_ev": 0.494, "bulk_modulus_gpa": 18.479, "shear_modulus_gpa": 8.954, "electronic_dielectric_constant": 17.437, "hse06_gap_between_levels_at_gamma_ev": 0.616, "failures": [], "structure_from_the_learned_potential": {"cubic_cell_side_angstrom": 14.779, "positions_angstrom": {"Ge": [[10.878, 0.861, 9.589], [13.752, 11.105, 8.203], [4.381, 4.877, 4.676], [2.799, 2.482, 2.467], [2.219, 1.083, 9.126], [6.9, 8.937, 8.87], [13.979, 7.954, 4.909], [12.665, 9.824, 6.326], [4.361, 10.504, 0.095], [8.838, 7.693, 12.762], [12.388, 3.391, 12.747], [0.241, 2.655, 2.968], [3.164, 7.203, 7.006], [7.973, 8.289, 1.558], [7.426, 3.903, 11.446], [6.476, 5.097, 0.232], [0.853, 10.723, 11.834], [5.205, 1.84, 2.961], [5.612, 1.148, 8.547], [7.764, 9.7, 3.612], [12.075, 4.543, 10.521], [0.439, 12.078, 4.836], [11.378, 6.036, 6.324], [10.271, 1.86, 13.937], [13.924, 7.793, 11.448], [5.872, 1.371, 13.594], [10.715, 13.076, 14.476], [4.944, 6.796, 11.921]], "Sn": [[0.906, 5.724, 12.042], [4.294, 12.444, 10.836], [14.567, 14.696, 14.014], [10.798, 10.314, 11.199], [11.848, 0.135, 2.894], [1.728, 10.095, 3.272], [7.23, 12.157, 7.19], [3.116, 3.741, 8.728], [4.011, 13.845, 0.969], [10.556, 5.616, 1.771], [11.516, 10.396, 2.686]], "Te": [[9.162, 5.782, 7.637], [13.995, 5.051, 3.353], [3.721, 0.456, 6.896], [0.494, 9.363, 9.556], [8.2, 1.328, 12.141], [9.071, 1.414, 5.931], [13.608, 1.303, 9.564], [1.569, 9.088, 5.997], [11.767, 14.649, 12.699], [12.558, 12.069, 4.899], [1.988, 11.952, 0.828], [13.259, 1.901, 1.051], [14.777, 2.247, 12.03], [1.381, 13.166, 11.276], [7.872, 14.718, 8.415], [4.293, 12.256, 7.705], [9.026, 11.925, 3.335], [12.228, 12.48, 9.832], [10.439, 2.84, 3.792], [1.059, 14.175, 3.406], [7.72, 5.955, 2.721], [3.975, 8.559, 2.025], [5.44, 14.082, 3.354], [3.584, 4.98, 2.134], [0.565, 5.097, 0.729], [11.001, 7.489, 4.217], [7.73, 11.12, 9.955], [10.407, 8.323, 0.493], [12.353, 3.663, 5.673], [7.201, 6.765, 10.337], [13.449, 6.931, 7.63], [5.99, 3.7, 8.608], [4.374, 0.641, 10.795], [13.471, 9.828, 13.11], [12.831, 12.358, 0.976], [13.953, 4.176, 8.638], [8.28, 8.519, 6.531], [9.366, 14.73, 1.156], [5.342, 7.118, 5.466], [6.988, 2.47, 1.09], [9.946, 3.526, 9.402], [9.15, 11.455, 13.319], [6.151, 3.003, 5.053], [10.341, 10.146, 7.599], [1.96, 7.429, 14.159], [11.307, 0.166, 7.008], [14.221, 8.852, 2.248], [14.518, 1.2, 5.087], [3.144, 9.513, 12.511], [8.952, 5.076, 13.583], [6.447, 8.217, 14.124], [13.018, 5.686, 14.009], [2.963, 6.364, 9.908], [11.483, 7.099, 10.695], [4.877, 4.202, 12.653], [4.369, 9.44, 8.535], [5.295, 10.646, 3.373], [2.178, 4.543, 6.11], [0.632, 12.924, 7.348], [2.763, 1.461, 0.062], [5.932, 13.343, 13.852]]}}, "structure_relaxed_by_dft": {"cubic_cell_side_angstrom": 14.911, "positions_angstrom": {"Ge": [[10.946, 0.81, 9.761], [14.05, 11.174, 8.201], [4.31, 5.014, 4.783], [2.748, 2.619, 2.412], [2.069, 1.106, 9.161], [7.165, 9.009, 9.013], [14.071, 8.006, 4.95], [12.844, 9.943, 6.377], [4.764, 10.507, 0.036], [9.199, 7.525, 12.795], [12.592, 3.347, 12.847], [0.248, 2.731, 3.135], [3.231, 7.387, 7.173], [8.245, 8.457, 1.469], [7.85, 3.787, 11.428], [6.482, 5.223, 0.325], [0.805, 10.711, 11.828], [5.102, 1.889, 3.007], [5.492, 1.16, 8.637], [7.884, 9.728, 3.662], [12.023, 4.549, 10.667], [0.36, 12.248, 4.714], [11.487, 6.049, 6.334], [10.348, 1.812, 14.013], [14.073, 7.498, 11.927], [5.883, 1.366, 13.696], [10.88, 13.294, 14.638], [4.88, 6.906, 11.679]], "Sn": [[2.173, 4.84, 12.79], [4.137, 12.688, 10.956], [14.722, 14.902, 14.171], [10.944, 10.419, 11.418], [12.043, 0.169, 2.936], [1.651, 10.206, 3.221], [7.266, 12.198, 7.42], [2.991, 3.745, 8.707], [3.976, 14.004, 0.96], [10.714, 5.609, 1.856], [11.422, 10.627, 2.651]], "Te": [[9.196, 5.911, 7.583], [14.33, 5.215, 3.352], [3.638, 0.349, 6.975], [0.638, 9.487, 9.521], [8.243, 1.202, 12.294], [9.104, 1.428, 5.895], [13.614, 1.411, 9.502], [1.667, 9.199, 5.925], [11.97, 14.792, 12.791], [12.6, 12.144, 4.881], [1.857, 12.195, 0.938], [13.494, 2.021, 1.132], [0.071, 2.282, 11.902], [1.235, 13.235, 11.375], [7.753, 14.886, 8.424], [4.303, 12.361, 7.837], [9.011, 12.127, 3.674], [12.328, 12.451, 9.76], [10.652, 2.866, 3.945], [0.888, 14.335, 3.201], [7.899, 6.067, 2.643], [3.847, 8.741, 1.946], [5.315, 14.267, 3.393], [3.618, 5.101, 2.22], [0.529, 5.193, 0.729], [11.207, 7.508, 4.173], [7.945, 11.167, 10.211], [10.644, 8.174, 0.29], [12.491, 3.624, 6.002], [7.299, 6.772, 10.371], [13.342, 7.153, 7.869], [5.828, 3.741, 8.567], [4.176, 0.754, 10.899], [13.588, 9.882, 13.192], [12.967, 12.575, 1.027], [13.924, 4.474, 8.763], [8.597, 8.565, 6.679], [9.555, 0.076, 1.219], [5.344, 7.237, 5.528], [6.878, 2.519, 1.132], [9.978, 3.42, 9.436], [9.325, 11.575, 13.609], [5.99, 3.035, 5.126], [10.601, 10.267, 7.826], [1.931, 7.53, 14.147], [11.071, 14.805, 7.133], [14.223, 8.992, 2.345], [14.794, 1.218, 5.218], [3.113, 9.524, 12.496], [8.951, 4.96, 13.708], [6.566, 8.473, 14.282], [13.186, 5.756, 14.015], [2.491, 6.146, 10.174], [11.427, 7.113, 10.957], [5.028, 4.342, 12.623], [4.635, 9.489, 8.653], [5.569, 10.813, 2.837], [2.075, 4.716, 6.155], [0.578, 13.132, 7.209], [2.757, 1.52, 0.036], [5.908, 13.478, 14.003]]}}, "run_times": ["melt and quench on a learned NEP in LAMMPS, and an anneal on PET-MAD-S 1.6, 6 runs (100 atoms): 833 to 1,293 s each on 4 vCPUs (AMD EPYC).", "r²SCAN+rVV10 relaxation in VASP, 6 runs (100 atoms): 770 to 3,527 s each on 16 vCPUs (AMD EPYC, Intel Xeon).", "r²SCAN response to a field in VASP, with no result, 3 runs: 52 to 130 s each on 16 vCPUs (AMD EPYC, Intel Xeon).", "r²SCAN+rVV10 elastic constants in VASP, 5 runs (100 atoms): 915 to 1,855 s each on 16 vCPUs (AMD EPYC, Intel Xeon).", "HSE06 levels in VASP, 4 runs (100 atoms): 188 to 293 s each on 16 vCPUs (AMD EPYC, Intel Xeon).", "r²SCAN optical spectrum in VASP, 4 runs (100 atoms): 393 to 864 s each on 16 vCPUs (AMD EPYC).", "r²SCAN response to a field in VASP (100 atoms): 2,706 s on 16 vCPUs (Intel Xeon).", "r²SCAN+rVV10 force constants in VASP (100 atoms): 825 s on 16 vCPUs (AMD EPYC).", "r²SCAN+rVV10 elastic constants in VASP, with no result: 1,502 s on 16 vCPUs (AMD EPYC)."]}